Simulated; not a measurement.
{"formula": "Ba3Zr2TiO9", "space_group": "P-3m1", "property": "relaxed structure and formation energy", "method": {"name": "r²SCAN", "program": "dft", "known_error": "On oxides and halides in our tests, it missed measured formation enthalpies by 0.07 eV per atom and volumes by 1% on average. Its competing phases and elements may have used any of our builds. Put on one zero, their energies agreed within 0.13 meV per atom in nine of ten, but about one magnetic run in fifty ended in another state."}, "notes": ["A learned potential took the relaxation's first steps, and DFT finished it. No distortion of lower symmetry was looked for, except any that an order of spins or orbitals brings, so the crystal may be unstable against one.", "The hull is built from a list of measured and predicted phases of these elements, in the same method. Most of those were relaxed by a learned potential and then loosely by DFT, which in a few left the potential's cell as it was.", "In our tests the cohesive energies of 22 transition metals missed by 0.4 eV per atom on average, and a compound carries its elements' errors in proportion.", "A label such as Ba1 counts that element's sites, in the structure's order.", "Our list of phases has no other structure of this formula, so none was compared.", "In a wide-gap oxide of Ti, V, Nb, Ta, Mo or W, the gap in r²SCAN is typically 0 to 15% below the measured edge of absorption, by our tests."], "values": {"formation_energy_eV_per_atom": -3.53, "energy_above_hull_meV_per_atom": 3, "cohesive_energy_eV_per_atom": 6.71, "band_gap_eV": 3.0, "gap_is_direct": false, "least_direct_gap_eV": 3.18, "density_g_per_cm3": 6.17, "volume_Å3_per_atom": 14.1, "magnetic_order": "none", "dimensions_of_bonding": 3, "is_polar": false, "nearest_neighbours_Å": {"Ti–O": 1.99, "Zr–O": 2.09, "Ba–O": 2.9}, "neighbours": {"Ba1": "12 O (6 at 2.92 and 6 at 2.93 Å) [BaO₁₂ cuboctahedron]", "Ba2": "12 O (3 at 2.90, 6 at 2.92 and 3 at 2.94 Å) [BaO₁₂ cuboctahedron]", "Zr": "6 O (3 at 2.09 and 3 at 2.11 Å) [ZrO₆ octahedron]", "Ti": "6 O at 1.99 Å [TiO₆ octahedron]", "O1": "2 Zr at 2.09 Å (180° apart) and 4 Ba (2 at 2.92 and 2 at 2.94 Å)", "O2": "1 Ti at 1.99 Å, 1 Zr at 2.11 Å (Ti–O–Zr 180°) and 4 Ba (1 at 2.90, 2 at 2.92 and 1 at 2.93 Å)"}, "shortest_distances_of_other_pairs_Å": {"Ba–Zr": 3.52, "Ba–Ti": 3.57}, "lowest_mixture_of_other_formulas": [{"formula": "BaZrO3", "space_group": "Pm-3m", "share_of_atoms": 0.667, "formation_energy_eV_per_atom": -3.596, "structure_is_from": "the Materials Project"}, {"formula": "BaTiO3", "space_group": "R3m", "share_of_atoms": 0.333, "formation_energy_eV_per_atom": -3.408, "structure_is_from": "the Materials Project"}], "energy_above_that_mixture_meV_per_atom": 3}, "structure": {"cell": {"a": 5.841, "c": 7.16}, "sites": [["Ba", "1a", 0, 0, 0], ["Ba", "2d", "1/3", "2/3", 0.3361], ["Zr", "2d", "1/3", "2/3", 0.8273], ["Ti", "1b", 0, 0, 0.5], ["O", "3e", 0.5, 0, 0], ["O", "6i", 0.1612, 0.8388, 0.6597]], "relaxed_in": "r²SCAN", "before_relaxation": {"source": "a calculated one from the Alexandria database", "space_group": "P-3m1", "cell": {"a": 5.908, "c": 7.242}, "sites": [["Ba", "1a", 0, 0, 0], ["Ba", "2d", "1/3", "2/3", 0.336], ["Zr", "2d", "1/3", "2/3", 0.827], ["Ti", "1b", 0, 0, 0.5], ["O", "3e", 0.5, 0, 0], ["O", "6i", 0.1611, 0.8389, 0.6594]]}}, "notes_on_the_results": {"notes": ["Through its 12 O, Ba1 shares faces with 6 Ba, 6 Zr and 2 Ti, and corners with 12 Ba. Through its 12 O, Ba2 shares faces with 6 Ba, 5 Zr and 3 Ti, and corners with 12 Ba. Through its 6 O, Zr shares faces with 8 Ba, and corners with 3 Zr (Zr–O–Zr 180°) and 3 Ti. Through its 6 O, Ti shares faces with 8 Ba, and corners with 6 Zr.", "The formation energy is relative to bcc Ba, ω-Zr (lower in r²SCAN than its usual form), ω-Ti (lower in r²SCAN than its usual form) and O₂ molecules.", "No moments survive from a start with parallel spins.", "The band gap is indirect, from A to Γ. The least direct gap lies at a point near k = (0.02, 0.11, 0.19). Here k is in the reciprocal axes of the conventional cell."]}, "run_times": {"relaxation_and_ground_state": ["The learned potential PET-MAD, first guess at the structure, which DFT may not use (15 atoms): 10 s on 4 vCPUs (Intel Xeon).", "r²SCAN single point, 2 runs (15 atoms): 12 s (243 k-points) and 14 s (4×4×4 k-mesh, spin-polarised) on 4 vCPUs (AMD EPYC).", "r²SCAN relaxation (15 atoms, 4×4×4 k-mesh, 4 steps): 10 s on 4 vCPUs (AMD EPYC).", "r²SCAN single point with band energies, 4 runs (15 atoms, 4×4×4 k-mesh): from 8 s (bands at 7 k-points) to 12 s (bands at 39 k-points) on 4 vCPUs (AMD EPYC), summing to 37 s.", "Together these used 5.5 vCPU-minutes."]}}